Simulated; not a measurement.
{"formula": "LiSrAlF6", "space_group": "P-31c", "property": "relaxed structure and ground state", "method": {"name": "LAK", "program": "VASP 6.6.1", "in_general": "The crystal is relaxed with density functional theory in VASP, a plane-wave PAW code, using LAK, a meta-GGA functional, with spin. DFT starts from a learned potential's guess (PET-MAD or PET-OMat) where that lies near the starting structure, and from the starting structure too where the guess goes far. A few collinear magnetic orders are tried wherever a moment survives, and the relaxation keeps the starting symmetry unless such an order lowers it. All this is at 0 K, for perfectly ordered crystals, without zero-point energy, spin–orbit coupling, a Hubbard U or long-range dispersion forces. VASP gives the energies, forces and stresses, and our own optimiser moves the atoms and the cell, with the stress corrected for the finite cutoff."}, "structure": {"cell": {"a": 5.058, "c": 10.306}, "sites": [["Li", "2c", "1/3", "2/3", 0.25], ["Sr", "2b", 0, 0, 0], ["Al", "2d", "2/3", "1/3", 0.25], ["F", "12i", 0.0272, 0.387, 0.6491]], "relaxed_in": "LAK", "starting_structure": "a calculated one from the Materials Project", "before_relaxation": {"space_group": "P-31c", "cell": {"a": 5.04, "c": 10.247}, "sites": [["Li", "2c", "1/3", "2/3", 0.25], ["Sr", "2b", 0, 0, 0], ["Al", "2d", "2/3", "1/3", 0.25], ["F", "12i", 0.0279, 0.3861, 0.649]]}}, "values": {"volume_Å3_per_atom": 12.68, "density_g_per_cm3": 3.43, "formation_energy_eV_per_atom": -3.938, "band_gap_eV": 8.01, "least_direct_gap_eV": 8.04, "magnetic_order": "none"}, "notes_on_the_results": {"notes": ["Relaxed LiSrAlF₆: space group P-31c, 18 atoms in the primitive cell, 12.68 Å³ per atom, 3.43 g/cm³", "Neighbours: Li has 6 F at 2.00 Å [LiF₆ octahedron, angles 75 to 95°]. Sr has 6 F at 2.44 Å [SrF₆ octahedron, angles 84 to 96°]. Al has 6 F at 1.81 Å [AlF₆ octahedron, angles 85 to 95°]. F has 1 Al at 1.81 Å, 1 Li at 2.00 Å and 1 Sr at 2.44 Å. The shortest Li–Al distance is 2.92 Å, Li–Sr 3.89 Å and Sr–Al 3.89 Å.", "Formation energy: −3.938 eV per atom, from bcc Li (space group Im-3m), fcc Sr (space group Fm-3m), fcc Al (space group Fm-3m) and F₂ molecules.", "Magnetism: no moments survive from a start with parallel spins.", "Band gap (LAK): 8.01 eV, indirect, from a point near k = (0.22, 0.19, 0.39) to Γ. The least direct gap is 8.04 eV, at Γ. Here k is in the reciprocal axes of the conventional cell."]}, "run_times": {"this_calculation": ["VASP, LAK single point, 2 runs (18 atoms): 4.2 min (32 k-points, spin-polarised, light settings) and 7.0 min (108 k-points) on 4 vCPUs (AMD EPYC).", "The learned potential PET-OMat, finite-difference Hessian to precondition DFT's relaxation (18 atoms): 10 s on 4 vCPUs (AMD EPYC).", "VASP, LAK relaxation (18 atoms, 32 k-points, 3 steps): 5.2 min on 16 vCPUs (AMD EPYC).", "VASP, LAK single point with band energies (18 atoms, 48 k-points, bands at 81 k-points): 8.7 min on 16 vCPUs (AMD EPYC).", "Together these used 4.5 vCPU-hours."]}}